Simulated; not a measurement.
{"material": "amorphous Al₂₉Ti₂₇Zr₂₅La₁₉ oxide", "nominal_atomic_percent": {"Al": 10.51, "La": 6.88, "O": 63.77, "Ti": 9.78, "Zr": 9.06}, "how_its_cells_were_made": "The learned potential PET-MAD-S 1.6 cooled 6 melts of about 100 atoms (starting temperature 3800 to 4400 K) at 83 to 96 K/ps, with its pressure corrected to DFT's, to 45% of their starting temperature, and then to 300 K in a few ps. VASP, in r²SCAN+rVV10 without spin, then relaxed each glass's atoms and volume at 0 K. Springs kept the hot anions from pairing. So fast a quench leaves more disorder than a real glass has, and the composition may really crystallise or unmix.", "cell": "Number 6 of 6. One cell's values scatter about the glass's.", "atoms_in_the_cell": {"Al": 10, "La": 6, "O": 62, "Ti": 10, "Zr": 9}, "structure": {"method": "A learned potential's quench, last relaxed in r²SCAN+rVV10 by our DFT code.", "cubic_cell_side_angstrom": 10.519, "positions_angstrom": {"Al": [[1.45, 8.42, 1.14], [2.41, 10.43, 10.37], [1.66, 3.55, 2.24], [2.95, 2.53, 10.1], [6.4, 6.93, 9.66], [3.57, 7.89, 5.72], [2.55, 6.61, 3.0], [1.51, 3.87, 7.86], [4.19, 8.61, 2.0], [5.72, 6.47, 3.91]], "La": [[3.05, 3.76, 4.99], [8.02, 4.34, 1.92], [2.0, 0.25, 7.17], [0.7, 6.86, 6.53], [9.93, 2.17, 10.24], [5.73, 10.44, 9.74]], "O": [[5.27, 10.14, 6.87], [10.21, 8.4, 1.7], [3.85, 1.19, 0.27], [7.29, 6.54, 3.08], [7.69, 9.95, 8.31], [1.22, 8.95, 9.84], [5.66, 3.85, 1.83], [4.32, 6.95, 7.18], [2.5, 6.82, 4.8], [10.1, 6.94, 8.95], [9.17, 1.59, 5.7], [6.32, 1.14, 1.48], [6.44, 1.67, 5.99], [2.44, 8.48, 2.74], [9.35, 1.59, 2.09], [2.37, 8.39, 7.12], [2.16, 6.19, 9.06], [5.14, 3.98, 9.75], [5.32, 7.77, 5.05], [0.42, 3.2, 3.71], [9.97, 8.02, 4.86], [0.45, 3.88, 1.0], [7.86, 9.8, 5.86], [7.09, 5.7, 5.59], [0.94, 2.62, 6.76], [5.07, 2.31, 4.07], [9.42, 10.31, 0.04], [9.15, 1.73, 8.1], [3.15, 1.39, 5.47], [5.11, 4.87, 4.27], [6.02, 10.2, 4.26], [7.83, 8.0, 10.17], [8.1, 3.24, 4.02], [2.98, 3.35, 8.6], [3.41, 10.12, 8.84], [5.01, 3.93, 6.8], [7.73, 3.66, 7.15], [1.68, 6.63, 1.27], [1.36, 10.38, 1.49], [3.17, 3.64, 0.95], [5.64, 8.31, 8.77], [6.53, 6.0, 0.7], [9.31, 6.06, 1.04], [2.55, 2.04, 2.84], [2.31, 5.0, 6.82], [10.33, 9.5, 7.11], [4.18, 10.42, 2.57], [4.54, 6.4, 9.85], [1.6, 1.41, 9.69], [4.38, 6.8, 2.49], [0.14, 4.11, 8.89], [2.36, 4.87, 3.11], [6.51, 1.74, 8.56], [3.39, 8.84, 0.44], [6.75, 5.59, 8.48], [3.23, 9.56, 5.06], [7.93, 3.52, 10.2], [9.75, 4.92, 6.46], [0.17, 0.18, 4.03], [8.18, 7.52, 7.31], [5.98, 8.78, 1.56], [8.26, 9.59, 2.64]], "Ti": [[6.5, 10.23, 2.58], [9.65, 3.02, 6.84], [6.75, 3.54, 8.89], [7.71, 0.89, 7.16], [9.62, 2.09, 3.87], [9.9, 10.23, 1.8], [8.06, 5.68, 7.02], [9.62, 9.61, 5.36], [4.88, 5.14, 0.81], [4.94, 0.68, 5.34]], "Zr": [[4.54, 2.13, 2.07], [6.39, 8.47, 6.76], [4.11, 5.12, 8.11], [9.42, 8.79, 8.99], [3.28, 7.96, 8.94], [2.34, 0.02, 3.53], [8.17, 7.62, 1.64], [0.5, 5.7, 10.34], [6.4, 3.64, 5.27]]}}, "density": {"method": "The volume that VASP's r²SCAN+rVV10 gave after the learned potential's quench.", "known_error": "It was 4% from the measured density (root mean square) in 45 oxide glasses and dense films.", "g_per_cm3": 4.84}, "thermal_conductivity": {"method": "Calculated by the harmonic theory of Allen and Feldman, in r²SCAN+rVV10 without spin, by our plane-wave PAW DFT code. That relaxed the cell's atoms again at its volume, to 0.003 eV/Å, and found its force constants by perturbation theory, at 500 eV and Γ. They were interpolated to 4×4×4 wavevectors, with the long-ranged forces of the Born charges. A mode's diffusivity sums its couplings to the others by the heat flux, and we gave that sum's delta function a Gaussian's standard deviation of 1.3 meV, which is four spacings of the lower half of the modes. The modes have Bose–Einstein statistics, and the structure is frozen at every temperature. Anharmonicity, the long free paths of sound waves, any electrons' heat and a film's interfaces are left out.", "known_error": "It usually reads low, and it failed its check on films. For about 55 bulk oxide glasses at room temperature, it gave a median 0.8 of the measured value, and 0.65 to 1.1 for eight in ten. About a quarter of those were measured as diffusivities, which we multiplied by our own heat capacities. For 19 oxide and nitride films the median was 0.8 too, but that range was 0.5 to 1.6, and it predicted the changes between one laboratory's films no better than assuming none. In–Zn and In–Ga–Zn oxides read 0.45 to 0.75, and no oxide of Hf or Zr could be checked. Other temperatures are nearly unchecked, and the cold values can be much lower still, as Si₃N₄'s was at 100 K.", "cautions": ["Some of these results are doubtful; see the notes after them."], "at_300_k_w_per_m_k": 0.991, "along_x_y_and_z_at_300_k_w_per_m_k": [0.957, 1.08, 0.933], "by_temperature_w_per_m_k": {"100 K": 0.449, "150 K": 0.651, "200 K": 0.802, "250 K": 0.912, "300 K": 0.991, "400 K": 1.09, "500 K": 1.15, "600 K": 1.18}, "notes_on_the_results": {"cautions": ["In this cell, some interpolated modes away from Γ are imaginary, and are left out."]}}, "dielectric_response": {"method": "Perturbation theory in r²SCAN+rVV10 by our DFT code, on a shifted 2×2×2 mesh, with the ions' part from the harmonic modes at Γ. One soft mode can dominate that part in a cell.", "known_error": "These weren't themselves checked against measurements. In 356 oxide cells both constants were a median 2% above those of a method in VASP, whose static constant erred by about 25% against measured oxides. That one was 1.6 to 1.8 times too high for five of nine films with much La or Zr, and only 0.4 to 0.6 of the four highest measured constants, those of Nb₂O₅, SrTa₂O₆, LaLuO₃ and a bismuth borate.", "electronic_dielectric_constant": 4.41, "static_dielectric_constant": 28.7, "mean_born_charges_e": {"Al": 3.02, "La": 4.29, "O": -2.39, "Ti": 4.61, "Zr": 5.13}}, "run_times": ["r²SCAN+rVV10 relaxation, perturbation theory with a field and Allen–Feldman sums in our DFT code (97 atoms): 464 s on 16 vCPUs (AMD EPYC)."]}